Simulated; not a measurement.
{"formula": "Ti2AlB6", "space_group": "P6/mmm", "property": "plasma frequency and Fermi velocity", "method": {"name": "r²SCAN", "program": "The DFT code and BoltzTraP2 26.3.1", "known_error": "In our tests on 28 metals, its plasma frequencies missed the measured ones by 13% in the median and were mostly too high, most of all in the magnets Fe and FeSn, at 1.7 and 2.6 times the measured."}, "notes": ["BoltzTraP2 interpolated the bands from 208 irreducible k-points. The sums over the Fermi surface are at 300 K, without spin–orbit coupling. The plasma frequency is Drude's, unscreened. All electrons are taken to have one mean free path λ, which isn't calculated. Correlations that make electrons heavier are left out."], "caution": "The crystal's structure or ground state is in some doubt; see the notes after the results.", "structure": {"cell": {"a": 3.004, "c": 9.802}, "sites": [["Ti", "2e", 0, 0, 0.3381], ["Al", "1a", 0, 0, 0], ["B", "2d", "1/3", "2/3", 0.5], ["B", "4h", "1/3", "2/3", 0.1655]], "relaxed_in": "r²SCAN", "starting_structure": "a calculated one, made by putting other elements into a structure from the Materials Project or the Crystallography Open Database and relaxing it with the learned potential PET-OMat"}, "values": {"plasma_frequency_eV": 4.39, "rms_fermi_velocity_1e5_m_per_s": 6.2, "resistivity_times_mean_free_path_1e-16_ohm_m2": 16.5, "lowest_plasma_frequency_eV": 4.15, "highest_plasma_frequency_eV": 4.5, "resistivity_times_mean_free_path_along_best_axis_1e-16_ohm_m2": 15.1, "resistivity_times_mean_free_path_along_worst_axis_1e-16_ohm_m2": 20.4}, "ground_state": {"method": "r²SCAN", "program": "dft", "energy_above_hull_meV_per_atom": 41, "magnetic_order": "none"}, "notes_on_the_results": {"notes": ["The plasma frequency is 4.50 eV in the ab plane and 4.15 along c, with a root mean square of 4.39. On their own k-mesh, these sums have 0.16 states per eV and atom at the Fermi level.", "The resistivity times λ is 15.1 × 10⁻¹⁶ Ω m² in the ab plane and 20.4 along c, with a harmonic mean of 16.5.", "The remaining notes are on the crystal's structure and ground state.", "Another structure of this formula, one from Alexandria in space group P6/mmm too but with its atoms arranged differently, lies 5 meV per atom below the crystal."]}, "run_times": {"this_property": ["r²SCAN single point with band energies, 2 runs (9 atoms, 676 k-points): 9 s (bands at 208 k-points) and 10 s (bands at 81 k-points) on 4 vCPUs (AMD EPYC).", "r²SCAN single point with band energies (9 atoms, 676 k-points, bands at 320 k-points): 7 s on 16 vCPUs (AMD EPYC).", "BoltzTraP2, band interpolation and Boltzmann transport, 2 runs (9 atoms, 5 bands): 9 s (208 irreducible k-points) and 11 s (81 irreducible k-points) on 4 vCPUs (AMD EPYC).", "Together these used 4.5 vCPU-minutes."]}}